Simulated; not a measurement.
{"material": "amorphous SiO₂/largely crystalline HfO₂ with an oxide layer of 75% Ta and 25% Al", "family": "dipole layers between amorphous silica and largely crystalline hafnia", "design": {"dopant": "Al", "codopant": "Ta", "share": 75}, "added_cations_1e14_per_cm2": {"Al": 1.81, "Ta": 5.44}, "method": "Learned potentials made this structure. NEP89 quenched the two films, and PET-MAD relaxed them, and then, with every mass set to 25 u, melted the middle of the stack at 5000 K, held it at 3200 K for 4.5 ps, cooled it to 1400 K in 9 ps and then to 100 K, and relaxed it. r²SCAN at 500 eV (PAW, Γ point, dipole correction) then relaxed it for up to 12 steps, towards 0.12 eV/Å. Atoms tagged 0 stayed where the potentials put them, and those tagged 2 moved as one body. The undoped stacks' and crystalline oxides' values were calculated beforehand in the DFT code, with the same PAW files. A threshold shift is the vacuum step of a blank, which is the same stack with a layer of HfO₂, less this stack's.", "check_against_measurements": "This method missed its check: for six elements, differences between mean shifts were 0.32 V off, where 0.25 was allowed and predicting no change gives 0.44. That supports a large change's direction, and not its size. The other quantities are unchecked. Measured with Al alone, in other stacks: +40 mV for each 10¹⁴/cm² (Suarez-Segovia et al., IEEE Electron Device Letters), and +0.12 V for 0.56 nm of its oxide (Zheng et al., IEEE Transactions on Electron Devices, 2022).", "limits": "There is no silicon channel, gate metal or fixed charge, and the layer was put at the interface by hand. The potentials have no explicit long-range electrostatics. PET-MAD's energies favour large dipoles more than r²SCAN's do, so it probably exaggerates differences between layers. The slab's free faces can set its gap. The melt's height is fixed by an assumed volume for each oxide, which the added thickness mostly repeats.", "note": "This is one small glass. Its step scatters from glass to glass by 0.6 to 1.2 V, depending on the layer, so only the mean of many is a prediction. A state's shares are as the DFT code divides it among the atoms, and another division would give other shares.", "zero_of_the_shifts": "The blank only adds HfO₂ to HfO₂, which should shift nothing, yet its vacuum step lies 0.26 ± 0.05 V from that of the stack with no layer, for an unknown cause. So the zero of these shifts is unsure by about that much, and those from the blank were mostly more negative than the measured ones.", "threshold_shift_of_all_cells_V": {"mean": 0.017, "standard_error": 0.079, "cells": 126, "mean_from_the_stack_with_no_layer": 0.278}, "r2SCAN": {"vacuum_step_hafnia_less_silica_eV": -1.62, "slab_gap_eV": 3.723, "highest_filled_state_shares": {"O": 0.96, "Si": 0.0, "Hf": 0.03, "Ta": 0.01, "Al": 0.0}, "lowest_empty_state_shares": {"O": 0.35, "Si": 0.01, "Hf": 0.12, "Ta": 0.52, "Al": 0.0}, "threshold_shift_V": 0.353, "largest_force_left_eV_per_angstrom": 0.11, "dopants": {"Al": {"effective_coordination_number": 4.33, "oxygen_bond_angstrom": 1.805, "share_of_its_oxygens_on_Si": 0.67, "share_of_its_oxygens_on_Hf": 0.22}, "Ta": {"effective_coordination_number": 5.0, "oxygen_bond_angstrom": 1.941, "share_of_its_oxygens_on_Si": 0.24, "share_of_its_oxygens_on_Hf": 0.69}}, "Si_O_Si_bridges": 40, "oxygens_on_one_Si": 15, "O_O_bonds": 0}, "structure_from_the_learned_potentials": {"cell_angstrom": [10.5, 10.5, 30.0], "elements": "O O Si O O O O O O Si Si O Si Si Si O O O Si O O O Si O O O Si Si O O Si O O O Si O Si O O Si O O O O O Si O Si O Si Si O O Si Si Si O O O O O Si O O O O Si Si O O O O Hf O O Hf Hf O O Hf O O O Hf O O O O O O O O O Hf O O O Hf Hf O O Hf O Hf O O Hf O Hf O Hf O O O Hf O Hf Hf O O O O O Hf Hf O Hf Hf Hf Hf O O O O O O Hf O O O O Hf O O O O O Ta O O Ta Ta Ta O O Al O O Ta O O Al Ta O O O O O O O", "tags": "01111011100000101111101111100001011011100010001001100011011011101101010121122121111122211211222211222111122221212111122222112112111111221122222211111111111111111111111111", "positions_angstrom": [[4.499, 5.243, 8.308], [2.005, 2.849, 9.978], [4.377, 7.131, 11.967], [5.526, 8.258, 12.243], [8.777, 4.468, 17.549], [5.368, 9.921, 8.137], [4.534, 5.776, 12.779], [9.76, 0.209, 10.772], [8.854, 8.335, 9.704], [0.792, 3.009, 8.958], [7.914, 2.068, 6.684], [8.447, 5.785, 8.817], [2.76, 0.124, 5.944], [0.438, 2.083, 6.173], [7.909, 6.969, 9.766], [2.792, 8.955, 5.53], [7.98, 6.49, 11.308], [9.574, 8.391, 12.201], [8.778, 7.027, 12.585], [5.588, 4.702, 10.558], [0.975, 8.813, 10.5], [0.823, 3.657, 5.789], [2.35, 9.391, 11.132], [6.185, 1.131, 10.15], [9.683, 5.831, 13.153], [8.264, 2.077, 11.685], [1.756, 3.341, 11.509], [3.788, 9.513, 8.331], [1.086, 4.467, 8.239], [6.609, 2.054, 5.679], [2.963, 7.455, 6.361], [6.345, 7.045, 9.342], [4.731, 3.863, 6.054], [5.812, 2.689, 12.357], [5.163, 5.913, 9.628], [4.02, 1.155, 5.525], [0.718, 5.386, 13.147], [1.619, 9.274, 14.35], [2.951, 8.129, 12.269], [8.201, 5.135, 7.36], [9.337, 1.757, 5.931], [6.716, 5.608, 6.791], [0.516, 2.327, 12.026], [8.079, 3.522, 7.388], [2.84, 0.066, 7.563], [6.01, 0.874, 8.553], [1.527, 6.642, 13.764], [5.057, 2.26, 6.211], [9.622, 5.495, 6.59], [9.74, 1.822, 11.102], [6.706, 1.576, 11.662], [3.342, 8.028, 7.838], [1.396, 0.926, 5.483], [5.08, 5.308, 6.778], [10.312, 4.772, 17.275], [2.413, 7.942, 13.939], [7.493, 1.018, 7.874], [2.963, 2.446, 16.989], [3.309, 2.255, 14.274], [1.676, 6.366, 6.378], [4.074, 6.85, 10.413], [5.715, 9.586, 13.16], [9.905, 2.759, 9.773], [4.261, 6.503, 5.98], [3.425, 9.614, 9.953], [3.694, 7.837, 14.871], [0.707, 5.04, 6.727], [9.878, 9.098, 10.758], [0.707, 1.94, 7.755], [3.208, 3.424, 12.106], [5.08, 1.998, 7.824], [2.136, 0.125, 12.15], [9.021, 4.663, 22.978], [7.152, 3.236, 19.818], [4.061, 2.359, 19.102], [3.77, 2.076, 24.083], [7.27, 2.077, 24.085], [1.884, 8.156, 17.344], [5.519, 6.026, 24.458], [2.263, 8.786, 19.143], [3.702, 10.285, 18.768], [2.091, 10.101, 20.82], [1.83, 7.25, 20.312], [7.288, 3.087, 17.756], [0.266, 8.8, 22.702], [9.022, 3.221, 24.507], [3.769, 8.799, 22.699], [9.194, 1.814, 19.696], [0.6, 4.778, 18.739], [3.774, 6.077, 22.5], [9.017, 10.145, 20.939], [0.104, 6.046, 16.331], [7.264, 8.798, 22.7], [9.014, 9.912, 22.985], [7.268, 6.079, 22.5], [9.015, 0.777, 24.457], [1.995, 4.783, 20.836], [0.175, 5.993, 20.408], [5.517, 9.915, 22.988], [7.274, 3.549, 22.691], [2.019, 3.218, 24.501], [0.248, 0.769, 20.23], [3.452, 5.039, 18.526], [4.831, 5.578, 16.942], [9.009, 4.898, 20.819], [0.27, 6.08, 22.498], [5.522, 4.665, 22.976], [5.518, 0.78, 24.464], [0.266, 7.322, 24.088], [9.281, 7.511, 21.14], [3.768, 7.323, 24.088], [5.496, 10.318, 20.708], [9.014, 8.467, 24.512], [5.363, 5.109, 20.858], [10.455, 7.936, 16.956], [4.171, 7.781, 19.486], [7.149, 5.306, 20.051], [0.268, 2.076, 24.082], [2.017, 6.023, 24.454], [3.772, 3.547, 22.69], [2.018, 0.777, 24.455], [0.266, 0.828, 22.498], [5.32, 7.611, 16.89], [7.436, 1.128, 20.256], [7.264, 7.323, 24.089], [6.284, 1.372, 18.531], [2.148, 3.298, 18.733], [2.017, 9.91, 22.983], [5.699, 9.054, 18.906], [3.571, 6.002, 20.339], [3.574, 0.106, 15.843], [10.132, 9.907, 16.434], [9.85, 7.105, 18.716], [6.732, 0.143, 12.525], [3.776, 0.828, 22.5], [2.018, 8.466, 24.51], [3.631, 0.949, 20.454], [1.882, 2.124, 20.396], [7.265, 0.829, 22.501], [0.27, 3.548, 22.688], [5.515, 8.47, 24.517], [2.022, 4.662, 22.976], [9.018, 6.025, 24.456], [5.52, 3.223, 24.503], [6.268, 4.95, 18.173], [0.72, 3.482, 16.718], [3.413, 4.799, 15.715], [6.96, 7.394, 15.463], [4.298, 10.307, 13.397], [0.142, 9.425, 19.141], [4.638, 1.352, 17.362], [8.844, 8.499, 19.708], [2.631, 0.47, 14.052], [1.025, 4.157, 14.144], [5.51, 10.024, 17.114], [4.55, 9.066, 15.878], [8.727, 1.919, 16.727], [7.567, 9.866, 19.049], [2.28, 3.393, 15.331], [6.344, 5.656, 15.562], [6.039, 9.062, 14.724], [4.819, 4.102, 12.014], [10.429, 1.202, 16.616], [0.88, 1.372, 18.253], [7.091, 7.437, 19.479], [1.12, 4.867, 11.668], [5.624, 2.711, 16.543], [7.791, 7.378, 13.801], [8.332, 7.795, 16.569], [1.086, 1.432, 15.077]]}, "structure_after_r2SCAN": {"cell_angstrom": [10.5, 10.5, 30.0], "elements": "O O Si O O O O O O Si Si O Si Si Si O O O Si O O O Si O O O Si Si O O Si O O O Si O Si O O Si O O O O O Si O Si O Si Si O O Si Si Si O O O O O Si O O O O Si Si O O O O Hf O O Hf Hf O O Hf O O O Hf O O O O O O O O O Hf O O O Hf Hf O O Hf O Hf O O Hf O Hf O Hf O O O Hf O Hf Hf O O O O O Hf Hf O Hf Hf Hf Hf O O O O O O Hf O O O O Hf O O O O O Ta O O Ta Ta Ta O O Al O O Ta O O Al Ta O O O O O O O", "tags": "01111011100000101111101111100001011011100010001001100011011011101101010121122121111122211211222211222111122221212111122222112112111111221122222211111111111111111111111111", "positions_angstrom": [[4.499, 5.243, 8.308], [2.007, 2.825, 9.973], [4.35, 7.038, 11.996], [5.48, 8.18, 12.283], [8.555, 4.138, 17.627], [5.368, 9.921, 8.137], [4.524, 5.683, 12.805], [9.784, 0.121, 10.794], [8.82, 8.282, 9.763], [0.792, 3.009, 8.958], [7.914, 2.068, 6.684], [8.447, 5.785, 8.817], [2.76, 0.124, 5.944], [0.438, 2.083, 6.173], [7.88, 6.922, 9.798], [2.792, 8.955, 5.53], [7.929, 6.411, 11.332], [9.464, 8.324, 12.277], [8.708, 6.922, 12.633], [5.561, 4.631, 10.565], [0.93, 8.66, 10.586], [0.823, 3.657, 5.789], [2.323, 9.268, 11.142], [6.175, 1.081, 10.16], [9.646, 5.731, 13.148], [8.265, 1.953, 11.698], [1.765, 3.244, 11.525], [3.788, 9.513, 8.331], [1.086, 4.467, 8.239], [6.609, 2.054, 5.679], [2.963, 7.455, 6.361], [6.317, 7.001, 9.382], [4.731, 3.863, 6.054], [5.829, 2.626, 12.378], [5.147, 5.859, 9.651], [4.02, 1.155, 5.525], [0.667, 5.251, 13.185], [1.534, 9.135, 14.323], [2.914, 8.01, 12.293], [8.201, 5.135, 7.36], [9.337, 1.757, 5.931], [6.716, 5.608, 6.791], [0.532, 2.217, 12.032], [8.079, 3.522, 7.388], [2.84, 0.066, 7.563], [6.01, 0.874, 8.553], [1.487, 6.492, 13.801], [5.057, 2.26, 6.211], [9.622, 5.495, 6.59], [9.747, 1.737, 11.104], [6.693, 1.49, 11.685], [3.342, 8.028, 7.838], [1.396, 0.926, 5.483], [5.08, 5.308, 6.778], [10.084, 4.487, 17.353], [2.341, 7.808, 13.947], [7.493, 1.018, 7.874], [2.759, 2.21, 17.077], [3.144, 2.126, 14.334], [1.676, 6.366, 6.378], [4.046, 6.774, 10.441], [5.645, 9.501, 13.218], [9.918, 2.702, 9.792], [4.261, 6.503, 5.98], [3.377, 9.546, 9.954], [3.605, 7.694, 14.898], [0.707, 5.04, 6.727], [9.841, 9.009, 10.831], [0.707, 1.94, 7.755], [3.214, 3.308, 12.134], [5.08, 1.998, 7.824], [2.108, 0.009, 12.152], [8.752, 4.312, 23.073], [6.943, 2.898, 19.931], [3.797, 2.01, 19.217], [3.501, 1.725, 24.178], [7.001, 1.726, 24.18], [1.661, 7.823, 17.438], [5.25, 5.674, 24.554], [2.051, 8.416, 19.238], [3.474, 9.92, 18.855], [1.805, 9.738, 20.891], [1.578, 6.897, 20.409], [7.123, 2.724, 17.856], [-0.003, 8.448, 22.797], [8.753, 2.87, 24.602], [3.5, 8.447, 22.794], [8.904, 1.408, 19.662], [0.365, 4.459, 18.823], [3.504, 5.726, 22.595], [8.771, 9.798, 21.022], [-0.144, 5.8, 16.462], [6.995, 8.446, 22.796], [8.745, 9.56, 23.08], [6.998, 5.728, 22.595], [8.746, 0.426, 24.553], [1.74, 4.427, 20.923], [-0.084, 5.648, 20.498], [5.248, 9.564, 23.083], [7.005, 3.197, 22.787], [1.75, 2.867, 24.596], [-0.027, 0.411, 20.244], [3.236, 4.701, 18.638], [4.66, 5.359, 17.058], [8.766, 4.556, 20.922], [0.001, 5.728, 22.594], [5.253, 4.314, 23.072], [5.249, 0.429, 24.559], [-0.003, 6.971, 24.183], [8.992, 7.171, 21.281], [3.499, 6.972, 24.183], [5.225, 9.982, 20.814], [8.745, 8.116, 24.608], [5.103, 4.742, 20.958], [10.219, 7.688, 17.12], [3.929, 7.402, 19.543], [6.891, 4.938, 20.158], [-0.001, 1.724, 24.177], [1.748, 5.672, 24.55], [3.503, 3.196, 22.785], [1.749, 0.425, 24.55], [-0.003, 0.477, 22.594], [5.136, 7.399, 16.974], [7.163, 0.774, 20.358], [6.995, 6.971, 24.184], [6.033, 1.066, 18.659], [1.92, 2.988, 18.835], [1.748, 9.559, 23.078], [5.436, 8.725, 18.947], [3.319, 5.647, 20.438], [3.433, -0.065, 15.884], [10.002, 9.617, 16.414], [9.565, 6.742, 18.843], [6.658, 0.061, 12.568], [3.506, 0.477, 22.596], [1.748, 8.115, 24.606], [3.354, 0.584, 20.544], [1.594, 1.759, 20.46], [6.996, 0.477, 22.597], [0.001, 3.197, 22.783], [5.246, 8.118, 24.612], [1.752, 4.311, 23.072], [8.749, 5.674, 24.552], [5.251, 2.872, 24.598], [6.057, 4.61, 18.262], [0.488, 3.21, 16.766], [3.234, 4.589, 15.853], [6.794, 7.179, 15.5], [4.225, 10.202, 13.469], [-0.141, 9.052, 19.146], [4.423, 1.09, 17.452], [8.548, 8.117, 19.83], [2.511, 0.335, 14.061], [0.907, 4.027, 14.206], [5.316, 9.787, 17.198], [4.431, 8.91, 15.9], [8.526, 1.588, 16.755], [7.285, 9.506, 19.162], [2.086, 3.199, 15.429], [6.128, 5.455, 15.651], [5.949, 8.906, 14.773], [4.81, 4.016, 12.027], [10.242, 0.921, 16.622], [0.639, 1.039, 18.286], [6.821, 7.077, 19.585], [1.114, 4.756, 11.715], [5.459, 2.389, 16.632], [7.702, 7.144, 13.875], [8.1, 7.566, 16.68], [0.944, 1.228, 15.117]]}, "run_times": ["melt and quench of 2 cells with the learned potential PET-MAD, 64 runs (170 atoms): 2,696 to 5,265 s each on 4 vCPUs (AMD EPYC, Intel Xeon).", "r²SCAN relaxation, 128 runs (170 atoms): 122 to 1,030 s each on 16 vCPUs (AMD EPYC, Intel Xeon).", "HSE06 single point, 4 runs (170 atoms): 577 to 1,175 s each on 16 vCPUs (Intel Xeon)."]}